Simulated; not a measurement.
{"formula": "BaSrBr4", "space_group": "R-3m", "property": "electric field gradients and quadrupole couplings", "method": {"name": "r²SCAN+rVV10", "program": "dft", "known_error": "In our tests on 74 crystals, 83 quadrupole couplings of various elements lay typically 10% from the measured ones, and within 25% four times in five, though small ones can be far off."}, "notes": ["The gradients are for atoms at rest. Vzz is the tensor's principal value of largest size. A coupling is the size of eQVzz/h, for the isotope's tabulated quadrupole moment Q (Stone, IAEA, INDC(NDS)-0833, 2021). A site's number counts its element's sites in the structure's order.", "The remaining notes are on the crystal's structure and ground state.", "The gap of a halide in r²SCAN+rVV10 is typically 25 to 35% too narrow, by our tests."], "values": {"sites": {"Ba": {"Vzz_1e21_V_per_m2": -0.24, "asymmetry": 0.0, "isotope": "137Ba", "quadrupole_coupling_size_MHz": 1.36, "highest_NQR_line_MHz": 0.68}, "Sr": {"Vzz_1e21_V_per_m2": -0.34, "asymmetry": 0.0, "isotope": "87Sr", "quadrupole_coupling_size_MHz": 2.53, "highest_NQR_line_MHz": 0.422}, "Br1": {"Vzz_1e21_V_per_m2": -1.19, "asymmetry": 0.0, "Vzz_axis": "along c (towards a neighbouring Ba)", "isotope": "79Br", "quadrupole_coupling_size_MHz": 8.89, "highest_NQR_line_MHz": 4.45}, "Br2": {"Vzz_1e21_V_per_m2": 1.3, "asymmetry": 0.0, "Vzz_axis": "along c (towards a neighbouring Sr)", "isotope": "79Br", "quadrupole_coupling_size_MHz": 9.74, "highest_NQR_line_MHz": 4.87}}}, "structure": {"cell": {"a": 5.318, "c": 25.943}, "sites": [["Ba", "3a", 0, 0, 0], ["Sr", "3b", 0, 0, 0.5], ["Br", "6c", 0, 0, 0.1284], ["Br", "6c", 0, 0, 0.3784]], "relaxed_in": "r²SCAN+rVV10", "starting_structure": "a calculated one from the Alexandria database"}, "ground_state": {"method": "r²SCAN+rVV10", "program": "dft", "energy_above_hull_meV_per_atom": 30, "magnetic_order": "none"}, "notes_on_the_results": {"notes": ["By Löwdin's projections, Br1's p orbital along the axis of Vzz holds 1.82 electrons, and the two across it 1.82 each on average; Br2's p orbital along the axis of Vzz holds 1.82 electrons, and the two across it 1.82 each on average. These counts move charge from anions to cations, so they compare only between sites with like neighbours, and to about 0.03 electron. In our tests an imbalance of under 0.2 electron followed the gradient poorly."]}, "run_times": {"this_property": ["r²SCAN+rVV10 single point with electric field gradients (6 atoms, 196 k-points): 15 s on 4 vCPUs (Intel Xeon).", "r²SCAN+rVV10 single point (6 atoms, 196 k-points): 15 s on 4 vCPUs (Intel Xeon).", "Together these used 2.0 vCPU-minutes."]}}